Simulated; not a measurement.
{"formula": "Sc5Co4Au", "space_group": "P4/mmm", "property": "Mössbauer parameters", "of": {"nucleus": "197Au"}, "method": {"name": "r²SCAN", "program": "dft", "known_error": "Those of linear gold(I) were 11 to 38% too small, and those of square-planar gold(III) up to 1.9 mm/s off, most of all where the measured one is near zero. These runs use the DFT code's usual PAW data, as the ground state did."}, "notes": ["The hyperfine field rests on the calculated magnetic order, leaves out its orbital and dipolar parts, which can be as large, and isn't given as a value. It has hardly been tested at this nucleus, and may be several times off.", "Spin–orbit coupling is left out, which can move the gradients at and beside Au. In our tests it moved some heavy elements' by next to nothing, and Bi's in Bi₂Se₃ by over half.", "The gradients are those of the magnetic state, whose order, uneven filling of the orbitals or slight distortion can give a site a gradient or an asymmetry that the structure's symmetry forbids.", "The line was fitted to shifts from −1.47 to +2.45 mm/s, so one outside that range may be further off.", "The remaining notes are on the crystal's structure and ground state.", "r²SCAN puts the magnetic metals Cr, Fe and Co too low in energy beside many of their compounds, so one that has been made can seem unstable, most of all where that element is among its competing phases.", "r²SCAN can give a metal moments that are too large, or that the real one lacks, and can choose the wrong order."], "caution": "The crystal's structure or ground state is in some doubt; see the notes after the results.", "structure": {"cell": {"a": 3.169, "c": 16.251}, "sites": [["Sc", "1a", 0, 0, 0], ["Sc", "2g", 0, 0, 0.1918], ["Sc", "2g", 0, 0, 0.3841], ["Co", "2h", 0.5, 0.5, 0.0968], ["Co", "2h", 0.5, 0.5, 0.2923], ["Au", "1d", 0.5, 0.5, 0.5]], "relaxed_in": "r²SCAN", "starting_structure": "a calculated one from the Open Quantum Materials Database"}, "values": {"sites": {"Au": {"isomer_shift_mm_per_s": null, "quadrupole_splitting_mm_per_s": -2.44, "Vzz_1e21_V_per_m2": -23.0, "asymmetry": 0, "Vzz_axis": "along c", "contact_hyperfine_field_T": null}}}, "ground_state": {"method": "r²SCAN", "program": "dft", "energy_above_hull_meV_per_atom": 4, "magnetic_order": "antiferromagnetic", "kind_of_order_is_decided_in_this_method": false}, "notes_on_the_results": {"notes": ["The parameters are for atoms at rest. Velocities are for the γ ray of 77.3 keV. The splitting has the sign of eQVzz, for the ground level's tabulated quadrupole moment Q of +547 mb (Stone, IAEA, INDC(NDS)-0833, 2021).", "At Au the isomer shift comes out as +5.78 mm/s.", "At Au the calculation gives a contact hyperfine field of zero.", "By Löwdin's projections in the DFT code, Au's d orbitals hold 9.62 electrons, and dxy + dx²−y² − (dxz + dyz)/2 − dz² is +0.03, with z along the axis of Vzz. These counts move charge from anions to cations, so they compare only between sites with like neighbours, and to about 0.03 electron. A positive imbalance makes Vzz more positive, but uneven p orbitals, which aren't counted, often outweigh it.", "The isomer shift is against a source in Pt, from the density at the nucleus by a straight line that is fitted to the measured shifts of 12 sites. It misses those by nearly a fifth of their range, so the shift isn't given as a value.", "The remaining notes are on the crystal's structure and ground state.", "The magnetic order is undecided, since the lowest states are too close to rank with confidence.", "A further run with spin–orbit coupling ended with markedly other moments than the ground state's, which may or may not be the coupling's doing."]}, "run_times": {"this_property": ["r²SCAN single point with electric field gradients (20 atoms, 578 k-points, spin-polarised): 2.1 min on 16 vCPUs (Intel Xeon).", "r²SCAN single point with electric field gradients on a coarser k-mesh as a check (20 atoms, 256 k-points, spin-polarised): 2.0 min on 4 vCPUs (Intel Xeon).", "r²SCAN single point (20 atoms, 256 k-points, spin-polarised): 54 s on 16 vCPUs (AMD EPYC).", "Together these used 57 vCPU-minutes."]}}